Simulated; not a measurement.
{"formula": "KLiMgO2", "space_group": "C2/m", "property": "spin–orbit splittings at the band edges", "method": {"name": "r²SCAN with spin–orbit coupling", "program": "dft", "known_error": "In our tests on 11 semiconductors with no atom heavier than tellurium, r²SCAN's split-off energies were typically 5% under the measured ones (in Carrier and Wei, arXiv:cond-mat/0403409), while its gaps are usually too narrow, and its spin splittings have had only one test against measurement (Sakano et al., arXiv:1205.3005)."}, "notes": ["The bands, and so the gap, were made self-consistent with spin–orbit coupling, with no atom moved.", "The crystal has an inversion, which with time reversal keeps every level twofold, so no band's spins are split.", "Coordinates of k are in the reciprocal axes of the conventional cell.", "The remaining notes are on the crystal's structure and ground state.", "The gap in r²SCAN is typically 20 to 30% too narrow, by our tests."], "values": {"r²SCAN_gap_without_the_coupling_eV": 4.22, "r²SCAN_gap_with_the_coupling_eV": 4.22, "valence_top_at": "near k = (0, 0.33, 0.5)", "conduction_bottom_at": "Γ", "valence_spin_splitting_meV": 0, "valence_spin_splitting_coefficient_α_eV_Å": 0, "conduction_spin_splitting_meV": 0, "conduction_spin_splitting_coefficient_α_eV_Å": 0}, "structure": {"cell": {"a": 10.812, "b": 3.348, "c": 8.258, "beta": 120.12}, "sites": [["K", "4i", 0.1607, 0, 0.1309], ["Li", "4i", 0.3361, 0, 0.5525], ["Mg", "4i", 0.0408, 0, 0.6803], ["O", "4i", 0.1557, 0, 0.5549], ["O", "4i", 0.4601, 0, 0.1961]], "relaxed_in": "r²SCAN", "starting_structure": "a calculated one, made by putting other elements into a structure from the Materials Project or the Crystallography Open Database and relaxing it with the learned potential PET-OMat"}, "ground_state": {"method": "r²SCAN", "program": "dft", "energy_above_hull_meV_per_atom": 11, "magnetic_order": "none"}, "notes_on_the_results": {"notes": ["Without the coupling, neither edge is a threefold level that lies clear of the other bands, so no split-off energy is given."]}, "run_times": {"this_property": ["r²SCAN+SOC single point with band energies (10 atoms, 81 k-points, with a search for the band edges over many further k-points): 7 s on 16 vCPUs (AMD EPYC)."]}}